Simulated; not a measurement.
{"material": "amorphous SiO₂/largely crystalline HfO₂ with an oxide layer of 75% Pr and 25% Sc", "family": "dipole layers between amorphous silica and largely crystalline hafnia", "design": {"dopant": "Pr", "codopant": "Sc", "share": 25}, "added_cations_1e14_per_cm2": {"Pr": 5.44, "Sc": 1.81}, "method": "Learned potentials made this structure. NEP89 quenched the two films, and PET-MAD relaxed them, and then, with every mass set to 25 u, melted the middle of the stack at 5000 K, held it at 3200 K for 4.5 ps, cooled it to 1400 K in 9 ps and then to 100 K, and relaxed it. r²SCAN in our DFT code at 500 eV (PAW, Γ point, dipole correction) then relaxed it for up to 12 steps, towards 0.12 eV/Å. Atoms tagged 0 stayed where the potentials put them, and those tagged 2 moved as one body. The undoped stacks' and crystalline oxides' values were calculated beforehand in our DFT code, with the same PAW files. A threshold shift is the vacuum step of a blank, which is the same stack with a layer of HfO₂, less this stack's. The learned potential is poor for open 4f shells, so it melted La in place of Pr, and only the DFT relaxation tells the two apart. There Pr is trivalent, with its 4f electrons held in the core, so their levels are left out of the gap.", "check_against_measurements": "This method missed its check: for six elements, differences between mean shifts were 0.32 V off, where 0.25 was allowed and predicting no change gives 0.44. That supports a large change's direction, and not its size. The other quantities are unchecked. No measured shift was compared for Pr. Measured with Sc alone, in other stacks: −0.05 V for a whole film of its oxide, with fixed charge taken out (Adachi et al., ECS Transactions 11(4), 157, 2007).", "limits": "There is no silicon channel, gate metal or fixed charge, and the layer was put at the interface by hand. The potentials have no explicit long-range electrostatics. PET-MAD's energies favour large dipoles more than r²SCAN's do, so it probably exaggerates differences between layers. The slab's free faces can set its gap. The melt's height is fixed by an assumed volume for each oxide, which the added thickness mostly repeats.", "note": "This is one small glass. Its step scatters from glass to glass by 0.6 to 1.2 V, depending on the layer, so only the mean of many is a prediction. A state's shares are as our DFT code divides it among the atoms, and another division would give other shares.", "caution": "Some of these results are doubtful; see the notes after them.", "zero_of_the_shifts": "The blank only adds HfO₂ to HfO₂, which should shift nothing, yet its vacuum step lies 0.26 ± 0.05 V from that of the stack with no layer, for an unknown cause. So the zero of these shifts is unsure by about that much, and those from the blank were mostly more negative than the measured ones.", "threshold_shift_of_all_cells_V": {"mean": -0.651, "standard_error": 0.072, "cells": 128, "mean_from_the_stack_with_no_layer": -0.387}, "r2SCAN": {"vacuum_step_hafnia_less_silica_eV": -0.088, "slab_gap_eV": 4.011, "highest_filled_state_shares": {"O": 0.95, "Si": 0.0, "Hf": 0.04, "Pr": 0.0, "Sc": 0.0}, "lowest_empty_state_shares": {"O": 0.51, "Si": 0.04, "Hf": 0.05, "Pr": 0.3, "Sc": 0.11}, "threshold_shift_V": -0.967, "largest_force_left_eV_per_angstrom": 0.101, "dopants": {"Pr": {"effective_coordination_number": 5.23, "oxygen_bond_angstrom": 2.39, "share_of_its_oxygens_on_Si": 0.27, "share_of_its_oxygens_on_Hf": 0.59}, "Sc": {"effective_coordination_number": 4.75, "oxygen_bond_angstrom": 2.055, "share_of_its_oxygens_on_Si": 0.2, "share_of_its_oxygens_on_Hf": 0.6}}, "Si_O_Si_bridges": 45, "oxygens_on_one_Si": 6, "O_O_bonds": 0}, "structure_from_the_learned_potentials": {"cell_angstrom": [10.5, 10.5, 29.0], "elements": "O Si O O O Si Si Si Si O O Si O O Si O O Si O O O Si O O O O O Si Si Si O O O O O Si O Si O Si O O O Si Si O O O Si Si O O Si O Si O O O O O O Si O O Si O O O O O O Si Hf O O Hf O Hf O Hf O O Hf O Hf O O O O O Hf Hf Hf O O Hf O O O Hf O Hf O Hf O O O O Hf Hf Hf Hf O Hf O O O Hf O O O O O Hf O Hf O O O O Hf O O O O Hf O O O O O Hf O O Pr O O O O Pr O Sc O Pr O O O O Pr Pr O O Pr Sc", "tags": "00010110100001111010110111100011010001011100000110011110100001100101011122221121112222111111222122112222111122111222211221212211111221112122221111111111111111111111", "positions_angstrom": [[9.705, 2.914, 5.341], [5.353, 4.503, 6.752], [2.316, 9.972, 5.866], [6.169, 3.653, 10.656], [0.91, 6.389, 7.682], [9.201, 6.184, 12.328], [4.952, 2.646, 11.111], [0.956, 6.766, 6.083], [1.588, 7.089, 11.734], [6.154, 0.969, 7.948], [7.594, 1.298, 5.779], [10.492, 2.656, 8.492], [0.578, 3.699, 7.396], [7.633, 8.731, 10.21], [6.022, 0.66, 13.421], [1.484, 7.198, 10.114], [1.84, 10.022, 10.422], [9.18, 1.547, 6.118], [5.448, 10.006, 10.029], [6.654, 5.392, 6.373], [2.394, 5.72, 12.111], [1.982, 9.933, 12.053], [1.204, 1.643, 8.87], [9.47, 1.93, 12.192], [2.374, 8.35, 12.323], [5.447, 1.821, 12.409], [0.139, 3.077, 14.231], [7.882, 5.614, 7.378], [3.874, 9.891, 6.403], [2.011, 6.292, 8.868], [0.714, 10.184, 13.071], [6.319, 6.287, 9.968], [5.508, 2.968, 6.235], [9.582, 8.168, 15.667], [10.183, 0.298, 5.768], [0.75, 9.684, 6.331], [4.953, 0.424, 5.7], [7.68, 7.187, 9.723], [9.308, 1.839, 7.716], [2.36, 4.356, 11.203], [9.944, 0.241, 10.111], [3.747, 3.627, 11.556], [0.666, 5.363, 5.259], [6.073, 1.426, 6.382], [3.725, 6.947, 6.565], [9.153, 5.271, 6.534], [5.13, 4.514, 8.373], [2.196, 4.818, 9.629], [10.336, 3.266, 12.668], [10.303, 4.247, 6.075], [4.221, 5.457, 6.108], [1.183, 3.394, 11.749], [0.859, 0.105, 9.307], [7.612, 0.969, 10.539], [6.305, 4.725, 9.47], [3.804, 10.355, 7.967], [9.642, 2.903, 9.87], [2.442, 7.147, 5.629], [4.506, 8.368, 6.328], [0.769, 9.697, 7.965], [0.193, 8.203, 5.866], [6.862, 10.029, 10.79], [6.709, 9.97, 12.427], [7.91, 7.113, 8.029], [4.909, 0.551, 8.916], [0.135, 6.997, 12.469], [7.689, 4.542, 8.599], [4.437, 1.82, 9.811], [3.37, 6.848, 8.161], [3.094, 0.46, 12.513], [8.735, 6.522, 10.781], [9.132, 1.539, 10.641], [0.983, 6.67, 23.302], [0.975, 2.668, 21.734], [0.983, 5.193, 21.918], [4.481, 1.416, 23.314], [6.161, 9.077, 20.117], [2.8, 10.348, 18.291], [2.733, 5.519, 23.734], [1.007, 2.36, 19.54], [4.472, 3.833, 18.024], [9.659, 6.539, 19.827], [6.231, 4.079, 22.208], [6.233, 0.267, 23.741], [0.98, 1.412, 23.314], [7.979, 10.446, 21.92], [6.244, 1.309, 19.978], [2.714, 3.829, 20.012], [2.762, 1.302, 19.862], [2.327, 5.431, 16.283], [6.219, 5.09, 18.243], [4.474, 2.452, 19.582], [7.982, 6.668, 23.305], [4.478, 7.916, 21.726], [0.981, 10.448, 21.912], [9.726, 5.113, 18.354], [2.73, 2.709, 23.688], [7.976, 2.669, 21.728], [2.868, 3.194, 15.136], [6.217, 10.409, 18.533], [6.234, 7.959, 23.682], [7.98, 1.417, 23.312], [4.482, 10.444, 21.925], [2.731, 4.077, 22.212], [9.76, 3.843, 20.028], [4.528, 1.026, 18.043], [0.98, 3.759, 17.976], [4.454, 6.292, 17.885], [6.231, 9.331, 22.21], [9.73, 9.333, 22.198], [8.067, 6.746, 15.693], [2.746, 5.143, 18.407], [3.698, 7.348, 15.068], [4.482, 6.664, 23.309], [2.725, 7.962, 23.679], [9.724, 2.713, 23.69], [7.977, 7.919, 21.72], [0.926, 7.711, 19.65], [2.825, 9.096, 19.995], [9.732, 5.524, 23.732], [4.48, 5.192, 21.919], [8.011, 3.827, 18.096], [9.732, 7.964, 23.669], [4.512, 7.688, 19.553], [4.478, 2.665, 21.729], [2.73, 9.33, 22.204], [8.066, 6.419, 17.831], [9.71, 1.364, 19.579], [0.934, 6.333, 18.105], [6.261, 6.559, 19.685], [7.996, 7.747, 19.583], [9.732, 0.269, 23.73], [6.232, 5.517, 23.733], [9.754, 9.02, 20.032], [2.832, 9.781, 16.179], [7.986, 2.445, 19.605], [2.727, 0.267, 23.733], [2.772, 6.573, 19.827], [7.981, 5.196, 21.917], [0.984, 7.918, 21.716], [6.228, 2.71, 23.683], [9.729, 4.081, 22.213], [6.217, 3.85, 19.984], [7.742, 9.097, 18.117], [9.721, 10.318, 17.778], [4.978, 0.032, 14.483], [9.433, 4.58, 12.401], [4.684, 8.997, 17.938], [6.589, 7.982, 15.556], [2.585, 1.028, 14.613], [7.288, 1.248, 14.237], [1.096, 3.909, 15.875], [7.618, 1.281, 17.788], [4.319, 5.18, 15.22], [1.189, 8.893, 18.016], [9.606, 0.857, 15.668], [1.278, 1.112, 17.862], [8.298, 6.597, 13.596], [1.489, 7.683, 16.002], [9.11, 9.978, 14.026], [6.555, 5.015, 16.095], [9.696, 4.911, 16.198], [8.216, 2.745, 15.85], [4.76, 8.834, 15.733]]}, "structure_after_r2SCAN": {"cell_angstrom": [10.5, 10.5, 29.0], "elements": "O Si O O O Si Si Si Si O O Si O O Si O O Si O O O Si O O O O O Si Si Si O O O O O Si O Si O Si O O O Si Si O O O Si Si O O Si O Si O O O O O O Si O O Si O O O O O O Si Hf O O Hf O Hf O Hf O O Hf O Hf O O O O O Hf Hf Hf O O Hf O O O Hf O Hf O Hf O O O O Hf Hf Hf Hf O Hf O O O Hf O O O O O Hf O Hf O O O O Hf O O O O Hf O O O O O Hf O O Pr O O O O Pr O Sc O Pr O O O O Pr Pr O O Pr Sc", "tags": "00010110100001111010110111100011010001011100000110011110100001100101011122221121112222111111222122112222111122111222211221212211111221112122221111111111111111111111", "positions_angstrom": [[9.705, 2.914, 5.341], [5.353, 4.503, 6.752], [2.316, 9.972, 5.866], [6.223, 3.69, 10.626], [0.91, 6.389, 7.682], [9.269, 6.205, 12.135], [4.988, 2.7, 11.031], [0.956, 6.766, 6.083], [1.627, 7.116, 11.683], [6.154, 0.969, 7.948], [7.594, 1.298, 5.779], [10.492, 2.656, 8.492], [0.578, 3.699, 7.396], [7.645, 8.753, 10.2], [6.19, 0.857, 13.334], [1.513, 7.232, 10.074], [1.904, 10.002, 10.356], [9.18, 1.547, 6.118], [5.458, 10.018, 10.028], [6.654, 5.392, 6.373], [2.375, 5.714, 12.056], [2.151, 9.957, 11.975], [1.204, 1.643, 8.87], [9.517, 1.942, 12.13], [2.439, 8.352, 12.274], [5.537, 1.947, 12.323], [0.237, 3.223, 14.065], [7.882, 5.614, 7.378], [3.874, 9.891, 6.403], [2.011, 6.292, 8.868], [0.941, 10.326, 13.007], [6.343, 6.32, 9.968], [5.508, 2.968, 6.235], [9.873, 8.332, 15.211], [10.183, 0.298, 5.768], [0.75, 9.684, 6.331], [4.953, 0.424, 5.7], [7.696, 7.222, 9.688], [9.308, 1.839, 7.716], [2.393, 4.364, 11.14], [9.968, 0.24, 10.11], [3.812, 3.708, 11.458], [0.666, 5.363, 5.259], [6.073, 1.426, 6.382], [3.725, 6.947, 6.565], [9.153, 5.271, 6.534], [5.13, 4.514, 8.373], [2.192, 4.817, 9.575], [10.405, 3.295, 12.512], [10.303, 4.247, 6.075], [4.221, 5.457, 6.108], [1.261, 3.317, 11.608], [0.881, 0.102, 9.304], [7.626, 1.003, 10.43], [6.316, 4.766, 9.456], [3.804, 10.355, 7.967], [9.635, 2.928, 9.841], [2.442, 7.147, 5.629], [4.506, 8.368, 6.328], [0.769, 9.697, 7.965], [0.193, 8.203, 5.866], [6.89, 10.067, 10.757], [6.815, 10.095, 12.389], [7.91, 7.113, 8.029], [4.909, 0.551, 8.916], [0.164, 7.042, 12.368], [7.689, 4.542, 8.599], [4.454, 1.856, 9.754], [3.37, 6.848, 8.161], [3.347, 0.426, 12.315], [8.853, 6.535, 10.586], [9.14, 1.55, 10.59], [1.283, 7.063, 22.858], [1.274, 3.061, 21.29], [1.283, 5.586, 21.474], [4.781, 1.809, 22.871], [6.457, 9.461, 19.675], [3.085, 10.692, 17.874], [3.032, 5.913, 23.29], [1.322, 2.734, 19.124], [4.745, 4.195, 17.559], [9.936, 6.914, 19.395], [6.53, 4.472, 21.764], [6.533, 0.661, 23.297], [1.279, 1.806, 22.87], [8.279, 10.84, 21.476], [6.528, 1.676, 19.538], [3.017, 4.197, 19.575], [3.06, 1.664, 19.438], [2.571, 5.74, 15.905], [6.497, 5.456, 17.849], [4.76, 2.81, 19.137], [8.281, 7.062, 22.861], [4.777, 8.31, 21.283], [1.281, 10.841, 21.469], [10.003, 5.474, 17.943], [3.03, 3.103, 23.245], [8.276, 3.062, 21.285], [3.066, 3.476, 14.712], [6.512, 10.774, 18.09], [6.533, 8.352, 23.238], [8.28, 1.811, 22.869], [4.782, 10.837, 21.482], [3.031, 4.471, 21.769], [10.049, 4.226, 19.602], [4.812, 1.382, 17.606], [1.258, 4.126, 17.585], [4.739, 6.661, 17.491], [6.53, 9.724, 21.766], [10.03, 9.727, 21.755], [8.269, 7.028, 15.337], [3.029, 5.521, 17.996], [3.999, 7.558, 14.667], [4.781, 7.057, 22.866], [3.024, 8.355, 23.236], [10.023, 3.107, 23.247], [8.276, 8.312, 21.276], [1.199, 8.068, 19.227], [3.122, 9.474, 19.564], [10.032, 5.917, 23.288], [4.78, 5.586, 21.475], [8.295, 4.179, 17.678], [10.031, 8.358, 23.226], [4.801, 8.053, 19.147], [4.777, 3.058, 21.285], [3.029, 9.723, 21.761], [8.311, 6.752, 17.445], [10.023, 1.758, 19.179], [1.214, 6.691, 17.689], [6.544, 6.931, 19.282], [8.273, 8.122, 19.159], [10.032, 0.663, 23.286], [6.531, 5.911, 23.289], [10.037, 9.393, 19.611], [3.058, 9.99, 15.813], [8.271, 2.81, 19.186], [3.026, 0.66, 23.289], [3.049, 6.951, 19.41], [8.28, 5.59, 21.473], [1.283, 8.312, 21.272], [6.528, 3.103, 23.24], [10.029, 4.474, 21.77], [6.498, 4.217, 19.541], [8.039, 9.451, 17.682], [10.035, 10.689, 17.482], [5.128, 0.326, 14.393], [9.524, 4.604, 12.178], [4.977, 9.347, 17.534], [6.96, 8.442, 15.149], [2.743, 1.237, 14.352], [7.466, 1.489, 14.064], [1.359, 4.22, 15.527], [7.936, 1.638, 17.398], [4.566, 5.355, 14.88], [1.438, 9.253, 17.613], [9.867, 1.081, 15.368], [1.607, 1.5, 17.403], [8.274, 6.624, 13.295], [1.734, 7.975, 15.61], [9.231, 10.162, 13.848], [6.807, 5.362, 15.704], [9.974, 5.235, 15.806], [8.537, 3.032, 15.52], [5.006, 9.023, 15.411]]}, "notes_on_the_results": {"known_limit": "Where our DFT code holds a lanthanide's 4f shell in the core, it uses pslibrary's PAW files with an added f projector. That projector was set by agreement with VASP, so a repeat in VASP isn't wholly independent. "}, "run_times": ["melt and quench of 2 cells with the learned potential PET-MAD, 64 runs (164 atoms): 2,229 to 6,141 s each on 4 vCPUs (AMD EPYC, Intel Xeon).", "r²SCAN relaxation in our DFT code, 128 runs (164 atoms): 141 to 1,591 s each on 16 vCPUs (AMD EPYC, Intel Xeon).", "HSE06 single point in our DFT code, 4 runs (164 atoms): 401 to 1,098 s each on 16 vCPUs (AMD EPYC, Intel Xeon)."]}